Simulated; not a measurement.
{"property": "capture of carriers at a defect's level", "host": "bixbyite In₂O₃", "formula": "In2O3", "space_group": "Ia-3", "defect": "Sn on a site of In next to Zn on a site of In", "symbol": "Sn_In–Zn_In", "level": "(+1/0)", "lies_on": "site 1 of In's 2 kinds (6 O at a mean 2.18 Å in the crystal) and site 2 of In's 2 kinds (6 O at a mean 2.19 Å in the crystal)", "series": ["Capture at the levels of Sn_In–Zn_In in bixbyite In₂O₃", "Capture at the (+1/0) level of Sn_In in bixbyite In₂O₃, alone and with a neighbouring defect", "Capture at the (+1/0) level of Zn_In in bixbyite In₂O₃, alone and with a neighbouring defect"], "method": "Every value is calculated by DFT, and not measured, in our plane-wave PAW DFT code. Each is under its method's name: the screened hybrid HSE06; DD-r²SCAN, which is r²SCAN with a share of 1/ε∞ = 0.232 of unscreened exact exchange; the middle-range hybrid HISS; or plain r²SCAN, whose gap is too narrow. The cell has 160 sites, on r²SCAN's lattice, with one mean-value k-point and smooth cutoffs centred on 510 eV (HSE06 and HISS) and 540 eV (DD-r²SCAN and r²SCAN). Each charge's start came from a search of many sites, shapes and spins in r²SCAN and HSE06, on an earlier build. HSE06 relaxed those starts. To find two states that a downhill path joins, one charge's structure is then given the other charge and relaxed. Each method relaxed both states at those spins, and followed each along the line through the minima, with closed shells kept unpolarised. Lower electronic states were searched for at both minima's structures, and not at the other points. The points take a looser SCF tolerance than the default, which moved a test's energy by under 0.2 meV. Where the carrier leaves its orbital on the defect, the difference of the two curves is extended as a straight line. Levels have Kumagai and Oba's correction (Phys. Rev. B 89, 195205), and count from that method's own band edges. The ions beyond the cell are added, as a second vibration that a point charge displaces, to the relaxation energies, Huang–Rhys factors, light, barriers and cross-sections. Cross-sections follow Alkauskas, Yan and Van de Walle (Phys. Rev. B 90, 075202), on each method's anharmonic curves. All take HSE06's electron–phonon coupling with the bands within 26 meV of the edge, uncorrected for the cell's charge, and a point charge's Sommerfeld factor at HSE06's harmonic mean mass. That analysis is by our own code. There is no spin–orbit coupling, dispersion term, vibrational entropy or narrowing of the gap by vibrations.", "lab_check": {"result": "This kind missed most of the marks that were set before it was compared with measurements. Only its levels passed. The figures are HSE06's, mostly for Si, Ge and GaN, and no gate oxide or silicon nitride was checked.", "levels": "Passed in HSE06 and DD-r²SCAN, and missed in the other two. 55 of 57 were found, and missed by 0.13 eV on average (10% of the gap), and by up to 0.67. DD-r²SCAN's missed by 0.13, HISS's by 0.18 and r²SCAN's by 0.28. Differences within a host missed by 0.14 eV, which is 90% of their mean size, though those over 0.2 eV had the right sign in 93% of pairs. The only three in oxides (Ga₂O₃ and ZnO) were all about 0.4 eV too shallow (34 to 71% of their depth). HSE06's gaps of GaN and AlN are 8% too narrow, and the other hybrids' 5 to 16% too wide. Oxides' gaps may be further off.", "relaxation_energies": "Missed. 20 were too large by 0.17 eV on average (53% of the measured mean), as an offset and not a factor, and the other hybrids' were larger still. In GaN about 0.07 eV of that comes from how the measured ones are defined. Changes within a host were good to 28%, and those over 0.1 eV had the right sign in 96% of pairs. Ten phonon energies were 37% too low, largely as they leave out the ions beyond the cell.", "light": "Missed. All 16 energies were too low, by 0.45 eV on average (17%; DD-r²SCAN's missed by 12% and HISS's by 11%) and by up to 1.3 in ZnO, though changes over 0.2 eV within a host all had the right sign. Ten widths in GaN were within 11% on average, but their order was unreliable.", "cross_sections": "Missed badly. 30 of 44 got a value. The 16 that release under three times their relaxation energy were off by a median factor of 10, and by up to 10⁵. The other 14 were off by a median factor of about 6,000, and by up to 10¹⁰ or more, nearly all too low, as were all 7 at attractive centres.", "barriers": "Missed. The cross-sections' own had a value for only 11, which missed by 0.02 eV on average, or as much as their size. Of the 16 classical barriers on the curves, 8 were under 0.1 eV, and the rest were 0.12 to 2.3 eV. So a high barrier or a small cross-section here doesn't show that the real capture is slow."}, "known_error": "A random sample, of 69 levels of 25 defects, was repeated in HSE06 in a cell about twice as large, at one k-point. In gaps over 2 eV the levels moved by 0.3% of the gap on average, the relaxation energies by 1.5% of their mean and the barriers by 5% of theirs. In narrower gaps those were 1.3%, 7% and 27%, the last mostly in a few cases. Cross-sections typically moved under twofold, but at worst by over 10⁵ (in Ge). By the later, fuller set of those repeats, about one in nine distances between the minima, and one in seven Huang–Rhys factors, moved by 10% or more. Searching 26 crossings in all coordinates changed their barriers by about 20% of their mean, and lowered 5 by over 0.1 eV. In a small cell, VASP's HSE06 repeated 172 sums of the two relaxation energies to 0.3% of their mean in the wider gaps, and to 0.5% in the narrower. In one more it ended in another electronic state, and was 55% higher. A barrier that rests on an extended curve is rough. Searching 61 defects again, with three times the random moves, found a lower state at 7 of their 183 stable charges (4%).", "definitions": "Q is the mass-weighted distance along the straight line from the higher charge's minimum (x = 0) to the lower's (x = 1). A charge's relaxation energy is its energy at the other's structure above its own minimum. Its phonon energy is from the cell's curvature along Q about that minimum, and its Huang–Rhys factor counts the phonons in its relaxation. A barrier on the curves is the least classical energy at which the two states meet, with the carrier at its band's edge. Tunnelling or a crossing off the line can make a real activation energy far lower, and a repulsive centre's field adds to it. Marcus's is (released − λ)²/4λ, for the mean relaxation energy λ, where the two are within twofold. A capture is inverted if it releases more than the final charge's relaxation energy. Light's energies are vertical ones, between the level and that band's edge. They're given where they lie in the gap and both charges keep the carrier on the defect, and don't show that it glows. A width is at half height, for a Gaussian. It takes one vibration along the line for all those in the cell, and so is narrower than they would give wherever soft and stiff ones both take part. A cross-section is for direct capture by many phonons alone, into one final structure, and is the coefficient over √(3kT/m), with the density-of-states mass. It leaves out capture through excited or hydrogen-like states, other vibrations, Auger capture and light, so a real one can be far larger. The carrier is taken to be in its band, though many oxides trap holes by themselves. A host's atom between the sites, with an empty site beside it, has sometimes just swung aside by about 1 Å, with its bonds whole. A small v is a vacancy.", "notes_with_values_in_HSE06_unless_they_name_another_method": ["In this host HSE06 traps a hole with no defect, about 0.12 eV from its band's edge. So a defect binds one only by as much as its level is deeper than that.", "Some of these results are doubtful; see the notes after them."], "band_gap_eV": {"HSE06": 2.6, "DD-r²SCAN": 3.52, "HISS": 3.55, "r²SCAN": 1.67}, "level_above_valence_band_eV": {"HSE06": 0.5, "DD-r²SCAN": 1.01, "HISS": 0.93, "r²SCAN": 0.18}, "distance_between_the_minima_u½Å": {"HSE06": 2.7, "DD-r²SCAN": 3.27, "HISS": 3.59, "r²SCAN": 1.35}, "longest_move_of_an_atom_Å": {"HSE06": 0.22, "DD-r²SCAN": 0.27, "HISS": 0.3, "r²SCAN": 0.09}, "part_of_each_relaxation_energy_from_ions_beyond_the_cell_eV": 0.22, "states": [{"charge": 1, "net_spin_μB": 1, "structure_in_HSE06": "One Zn lies on a 6-fold site of In, with 6 O at 2.06 to 2.34 Å. One Sn lies on a 6-fold site of In, with 6 O at 2.05 to 2.10 Å. Those two atoms are 3.31 Å apart.", "relaxation_is_a_rough_one_from_an_extended_curve_in": "r²SCAN", "relaxation_energy_eV": {"HSE06": 0.61, "DD-r²SCAN": 0.79, "HISS": 1.0, "r²SCAN": 0.43}, "phonon_energy_meV": {"HSE06": 24, "DD-r²SCAN": 26, "HISS": 27, "r²SCAN": 31}, "Huang_Rhys_factor": {"HSE06": 19.0, "DD-r²SCAN": 25.0, "HISS": 32.0, "r²SCAN": 10.0}}, {"charge": 0, "net_spin_μB": 0, "structure_in_HSE06": "One Zn lies on a 6-fold site of In, with 6 O at 2.06 to 2.45 Å. One Sn lies on a 6-fold site of In, with 6 O at 2.04 to 2.11 Å. Those two atoms are 3.44 Å apart.", "relaxation_energy_eV": {"HSE06": 1.1, "DD-r²SCAN": 1.38, "HISS": 1.54, "r²SCAN": 0.51}, "phonon_energy_meV": {"HSE06": 33, "DD-r²SCAN": 33, "HISS": 33, "r²SCAN": 36}, "Huang_Rhys_factor": {"HSE06": 29.0, "DD-r²SCAN": 38.0, "HISS": 44.0, "r²SCAN": 11.0}}], "electron_capture": {"reaction": "Sn_In–Zn_In(+1) + e⁻ → Sn_In–Zn_In(0)", "centre": "attractive", "energy_released_eV": {"HSE06": 2.11, "DD-r²SCAN": 2.51, "HISS": 2.61, "r²SCAN": 1.49}, "Marcus's_barrier_eV": {"HSE06": 0.46, "DD-r²SCAN": 0.47, "HISS": 0.36, "r²SCAN": 0.55}, "emitted_light_eV": {"HSE06": 1.01, "DD-r²SCAN": 1.13, "HISS": 1.07, "r²SCAN": 0.98}, "its_width_at_0_K_eV": {"HSE06": 0.52, "DD-r²SCAN": 0.53, "HISS": 0.53, "r²SCAN": 0.39}, "absorbed_light_that_frees_the_carrier_eV": {"DD-r²SCAN": 3.3}, "doubts_on_the_cross_section": "With the coupling at Sn_In–Zn_In(+1) instead, HSE06 gives 2.2e-17 cm². An attractive centre often captures much faster through its hydrogen-like states.", "direct_multiphonon_cross_section_at_300_K_cm²": {"HSE06": 1.3e-18, "DD-r²SCAN": 3.9e-19, "HISS": 8.4e-19, "r²SCAN": 1.3e-20}, "its_range_among_the_hybrids_in_decades": 0.5, "in_HSE06": {"coupling_eV_per_u½Å": 0.0015, "coupling_taken_at": "Sn_In–Zn_In(0)", "Sommerfeld_factor_at_300_K": 7.3, "coefficient_at_300_K_cm³_per_s": 3.2e-11, "cross_section_cm²": {"150 K": 3.6e-19, "450 K": 2.9e-18}, "its_activation_energy_near_300_K_eV": 0.05}}, "hole_capture": {"reaction": "Sn_In–Zn_In(0) + h⁺ → Sn_In–Zn_In(+1)", "centre": "neutral", "energy_released_eV": {"HSE06": 0.5, "DD-r²SCAN": 1.01, "HISS": 0.93, "r²SCAN": 0.18}, "barrier_rests_on_an_extended_curve_in": "DD-r²SCAN, HISS and r²SCAN", "barrier_on_the_curves_eV": {"HSE06": 0.01, "DD-r²SCAN": 0.03, "HISS": 0.01, "r²SCAN": 0.04}, "Marcus's_barrier_eV": {"HSE06": 0.04, "DD-r²SCAN": 0.0, "HISS": 0.02, "r²SCAN": 0.05}, "emitted_light_eV": {"DD-r²SCAN": 0.22}, "absorbed_light_that_frees_the_carrier_eV": {"HSE06": 1.6, "DD-r²SCAN": 2.39, "HISS": 2.47, "r²SCAN": 0.69}, "doubts_on_the_cross_section": "A value over 8.5e-15 cm² passes what s-wave scattering allows at 300 K, so it only shows that the capture is very fast.", "direct_multiphonon_cross_section_at_300_K_cm²": {"HSE06": 1.1e-13, "DD-r²SCAN": 8.6e-14, "HISS": 1.4e-13, "r²SCAN": 6.7e-15}, "its_range_among_the_hybrids_in_decades": 0.2, "in_HSE06": {"coupling_eV_per_u½Å": 0.045, "coupling_taken_at": "Sn_In–Zn_In(+1)", "Sommerfeld_factor_at_300_K": 1.0, "coefficient_at_300_K_cm³_per_s": 5.8e-07, "cross_section_cm²": {"150 K": 1.7e-13, "450 K": 8.1e-14}, "its_activation_energy_near_300_K_eV": -0.02}}, "agreement_between_methods": {"the_level_lies": {"in the gap's lower half": "HSE06, DD-r²SCAN, HISS and r²SCAN"}, "the_lower_barrier_on_the_curves_is": {"the hole's": "HSE06, DD-r²SCAN, HISS and r²SCAN"}, "the_electron's_capture_is": {"inverted": "HSE06, DD-r²SCAN, HISS and r²SCAN"}, "the_hole's_capture_is": {"not inverted": "HSE06, HISS and r²SCAN", "inverted": "DD-r²SCAN"}, "range_of_λ_among_the_hybrids_as_percent_of_its_mean": 39}, "atoms_in_HSE06": {"orbital_that_takes_the_carrier": "By Löwdin's projections at x = 0.5 and one k-point, which can make like atoms differ, it has 41% on O9 (mostly p) and 23% on O2 (mostly p), and 4% on the half of the atoms that is furthest from the defect.", "bonds_and_near_distances_that_change_most_Å_from_+1_to_0": ["O2–O9 2.59 → 2.93", "O9–In2 2.464 → 2.194", "O3–Zn1 2.169 → 2.356", "In1–O2 2.299 → 2.175", "O1–Zn1 2.342 → 2.451", "O9–In4 2.270 → 2.181", "In3–O9 2.246 → 2.158"], "columns": "atom | place at x = 0, in Å from the defect's middle | move to x = 1, in Å | moments at x = 0 and 1, in μB | Bader charges likewise", "nearest_atoms": ["Zn1 | 1.05 0.04 1.27 | 0.16 -0.02 0.07 | 0.01 0.00 | 1.39 1.38", "Sn1 | -1.05 -0.04 -1.27 | 0.01 0.01 0.01 | 0.00 0.00 | 2.56 2.56", "O1 | 0.26 -1.36 -0.44 | 0.00 -0.01 -0.01 | 0.00 0.00 | -1.31 -1.31", "O2 | 2.65 0.85 0.26 | -0.02 0.09 -0.10 | 0.24 0.00 | -1.18 -1.30", "O3 | -0.15 1.33 0.02 | -0.03 0.03 -0.03 | 0.01 0.00 | -1.31 -1.32", "O4 | -2.38 -0.91 0.08 | 0.00 0.00 -0.01 | 0.00 0.00 | -1.32 -1.32", "O5 | 0.24 0.86 -2.65 | 0.00 0.00 -0.02 | 0.00 0.00 | -1.32 -1.32", "O6 | -2.42 1.28 -2.18 | 0.00 0.00 -0.01 | 0.00 0.00 | -1.32 -1.32", "O7 | -1.97 -1.39 -2.60 | 0.01 0.01 0.00 | 0.00 0.00 | -1.32 -1.32", "O8 | -0.02 -1.41 2.40 | -0.04 -0.01 0.00 | 0.01 0.00 | -1.29 -1.31", "O9 | 2.74 -0.86 2.20 | -0.05 -0.12 0.17 | 0.59 0.00 | -0.95 -1.31", "O10 | 0.34 1.34 2.80 | 0.02 0.00 -0.02 | 0.00 0.00 | -1.30 -1.30", "In1 | 1.46 2.13 -1.23 | 0.01 0.01 0.00 | 0.00 0.00 | 1.97 1.97", "In2 | 1.42 -2.21 3.78 | 0.06 0.03 -0.03 | 0.01 0.00 | 1.96 1.97", "In3 | 4.06 0.02 3.79 | -0.05 -0.04 -0.01 | 0.00 0.00 | 1.98 1.97", "In4 | 4.07 -2.58 1.55 | -0.07 0.04 0.05 | 0.00 0.00 | 1.98 1.97"]}, "curves_in_HSE06": {"columns": "x | Q in u½Å | the cell's energy in eV above its own minimum, of Sn_In–Zn_In(+1) | of Sn_In–Zn_In(0). Brackets mark a point that the curve leaves out, as one charge's electrons are changing their state there or before it, and a dash one that wasn't obtained.", "points": ["-1.93 | -5.20 | 2.619 | –", "-1.46 | -3.94 | 1.421 | (4.482)", "-1.00 | -2.69 | 0.623 | 3.221", "-0.55 | -1.48 | 0.175 | 2.021", "0.00 | 0.00 | 0.000 | 0.878", "0.25 | 0.67 | 0.030 | 0.504", "0.50 | 1.35 | 0.112 | 0.229", "0.75 | 2.02 | 0.232 | 0.059", "1.00 | 2.70 | 0.386 | 0.000", "1.39 | 3.75 | (0.686) | 0.154", "1.76 | 4.75 | – | 0.624", "2.11 | 5.70 | – | 1.431", "2.46 | 6.63 | – | 2.643"]}, "host_crystal": {"primitive_cell_Å": ["5.0785 5.0785 5.0785", "5.0785 -5.0785 -5.0785", "-5.0785 5.0785 -5.0785"], "supercell_matrix": [[-1, 1, 0], [-1, -1, -2], [-1, -2, -1]], "nearest_image_Å": 14.4, "means_over_directions_in_r²SCAN": {"optical_permittivity": 4.31, "static_permittivity": 10.5, "mean_longitudinal_optical_phonon_meV": 70}, "masses_of_one_band_and_valley_in_HSE06": {"electron": {"density_of_states": 0.22, "harmonic_mean": 0.22}, "hole": {"density_of_states": 5.0, "harmonic_mean": 4.4}}}, "notes_on_the_results": {"notes_with_values_in_HSE06_unless_they_name_another_method": ["The search for starts, in HSE06 or r²SCAN, met a state well under its own lowest Sn_In–Zn_In(+1), at this charge or another, in which the host had rearranged further or another defect had formed. That state wasn't taken as a start.", "When the lowest Sn_In–Zn_In(+1) was given an electron, it relaxed to a state 0.10 eV above the lowest Sn_In–Zn_In(0), which lies on site 1 of In's 2 kinds (6 O at a mean 2.18 Å in the crystal) and site 2 of In's 2 kinds (6 O at a mean 2.19 Å in the crystal).", "In HISS the carrier changes its orbital on the defect between the minima. The curves keep to one orbital, so barriers beyond that change are less sure.", "With no defect, this host traps two holes in HSE06 as an O–O bond, and this level is little deeper than that, if at all. "]}, "run_times": ["HSE06 relaxation and search for lower electronic states in our DFT code, 4 runs (160 atoms): 23 to 75 s each on one H100.", "HSE06 in our DFT code: both charges' relaxations, the points of both curves, and the searches for lower electronic states (160 atoms): 281 s on one H100.", "HSE06 relaxation of the perfect supercell, and band edges in the primitive cell, in our DFT code (160 atoms): 18 s on one H200.", "HSE06 electron–phonon couplings with the band edges in our DFT code (160 atoms): 299 s on one H100.", "DD-r²SCAN in our DFT code: both charges' relaxations, the points of both curves, and the searches for lower electronic states (160 atoms): 332 s on one H100.", "DD-r²SCAN relaxation of the perfect supercell, and band edges in the primitive cell, in our DFT code (160 atoms): 17 s on one H100.", "HISS in our DFT code: both charges' relaxations, the points of both curves, and the searches for lower electronic states (160 atoms): 376 s on one H100.", "HISS relaxation of the perfect supercell, and band edges in the primitive cell, in our DFT code (160 atoms): 38 s on one H200.", "r²SCAN in our DFT code: both charges' relaxations, the points of both curves, and the searches for lower electronic states (160 atoms): 1,094 s on 32 vCPUs (AMD EPYC 9755).", "r²SCAN relaxation of the perfect supercell, and band edges in the primitive cell, in our DFT code (160 atoms): 28 s on 32 vCPUs (AMD EPYC)."]}